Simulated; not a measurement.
{"material": "amorphous Ag₁₉Si₇Te₇₄", "family": "selector and phase-change alloys", "design": {"base": "Te", "second": "Si", "second_percent": 7, "third": "Ag", "third_percent": 19, "fourth": null, "fourth_percent": 0}, "nominal_atomic_percent": {"Ag": 19.0, "Si": 7.0, "Te": 74.0}, "method": "One cell of this glass, which learned potentials quenched from the melt and DFT then relaxed. One cell's values scatter about the glass's. The melts were cooled under a load, which was chosen to bring six trial glasses near their measured densities. So fast a quench leaves more disorder than a real glass has, and the composition may really crystallise or unmix. VASP then calculated the cells in r²SCAN+rVV10 at one k-point, without spin. A cell counts as relaxed if no force is over 0.15 eV/Å. A learned potential proposes how the ions follow a strain or a field, and directions in which it slides are pinned. That can leave one cell's modulus a fifth too high. The moduli are Voigt's averages, an upper bound. Neighbours are counted within 0.4 Å of the sum of their covalent radii but not across four-membered rings, and their means are over the atoms. The mean bond length averages each kind of bond's median. The formation energy is from the elements' crystals and molecules, whose runs had their own cutoff and k-meshes, with no correction. The electrons' responses are plain r²SCAN's. The spectrum is of independent electrons on a finer mesh, with the empty bands raised by HSE06's shift. Tauc's line is fitted where α is 100,000 to 400,000 per cm. The index is at 1550 nm, from that spectrum alone. The index leaves out the defects' absorption, below the Tauc gap or under 0.25 eV in r²SCAN. A nearly gapless cell's index can be a fifth from the others'.", "check_against_measurements": {"summary": "Against measurements on chalcogenide films and glasses, this method's mean error, and its root-mean-square error in a change, were: density 3% low and 4% (32 cases, and 1 with no value); Young's modulus 14% low and 20% (32 cases); index 7% high and 11% (18 cases); dielectric constant κ 4% high and 24% (8 cases, and 2 with no value); Tauc gap 22% low and 29% (27 cases). Over amorphous materials of all sorts, they were 1% high and 2% for 50 bond lengths, and 1% high and 13% for 53 coordination numbers. Between like materials the Tauc gap did no better than predicting no change. There were too few cases to judge dielectric constant κ. No formation energy or thermal conductivity was compared.", "properties": {"density": {"bar": "met", "least_change_taken_as_resolved": "10%"}, "Young's modulus": {"bar": "missed, with an error in a change of 20%, against a bar of 13% and 44% for predicting no change", "least_change_taken_as_resolved": "22%"}, "refractive index": {"bar": "missed, with an error in a change of 11%, against a bar of 3.5% and 22% for predicting no change", "least_change_taken_as_resolved": "13%"}, "mean bond length": {"bar": "missed, with an error in a change of 2.7% among films, against a bar of 2% and 22% for predicting no change", "least_change_taken_as_resolved": "4%"}, "mean coordination number": {"bar": "missed, with an error in a change of 13% (15% among films), against a bar of 10% and 69% for predicting no change", "least_change_taken_as_resolved": "17%"}}, "failed": {"Tauc gap, between like materials": "an error in a change of 29%, against a bar of 9% and 24% for predicting no change"}}, "atoms_in_the_cell": {"Ag": 20, "Si": 7, "Te": 76}, "density_g_per_cm3": 6.186, "mean_coordination": 3.515, "mean_bond_length_angstrom": 2.814, "formation_energy_ev_per_atom": 0.056, "refractive_index": 4.846, "hse06_gap_between_levels_at_gamma_ev": 0.316, "failures": ["It gave no response to a field. Its gap in r²SCAN is under 0.25 eV, which is too narrow for a finite field.", "It gave no elastic constants. They came out unstable, which this method's noise can cause."], "structure_from_the_learned_potential": {"cubic_cell_side_angstrom": 14.688, "positions_angstrom": {"Ag": [[12.657, 4.743, 3.405], [12.068, 13.402, 6.786], [6.799, 4.464, 13.171], [11.775, 6.079, 13.495], [4.608, 5.755, 2.216], [6.328, 10.559, 2.359], [4.908, 12.264, 9.974], [12.082, 8.642, 7.661], [10.738, 1.796, 2.835], [2.619, 6.87, 9.438], [6.015, 6.965, 11.679], [10.878, 9.942, 3.634], [1.598, 7.257, 6.67], [4.694, 11.637, 4.411], [14.005, 4.984, 5.958], [5.773, 6.016, 4.997], [3.952, 14.49, 4.437], [13.838, 13.631, 3.698], [2.061, 1.975, 8.218], [2.71, 9.935, 5.631]], "Si": [[9.477, 5.933, 9.913], [3.953, 13.564, 1.086], [3.928, 0.975, 12.173], [9.246, 12.935, 8.893], [1.248, 14.212, 11.458], [1.015, 5.572, 14.408], [10.289, 12.869, 1.415]], "Te": [[1.18, 2.939, 5.592], [10.533, 13.456, 12.465], [1.63, 1.517, 12.957], [6.948, 7.404, 7.179], [10.891, 5.071, 1.281], [1.876, 12.463, 4.3], [0.363, 8.399, 4.398], [10.889, 4.578, 8.35], [13.972, 9.414, 11.048], [14.002, 8.912, 0.556], [1.816, 7.711, 13.335], [7.552, 10.581, 12.786], [3.222, 5.186, 5.818], [0.236, 14.313, 1.206], [3.282, 14.565, 9.925], [4.783, 8.792, 4.047], [5.079, 13.828, 13.497], [11.188, 11.853, 10.085], [5.129, 11.629, 7.231], [5.196, 2.969, 11.35], [6.669, 2.865, 0.783], [11.062, 10.791, 6.291], [13.76, 14.643, 10.265], [5.226, 9.451, 14.68], [0.824, 12.045, 12.604], [5.971, 9.63, 10.54], [5.626, 14.344, 6.824], [3.97, 4.05, 8.288], [3.132, 4.22, 14.663], [9.025, 10.724, 1.557], [7.973, 1.99, 4.345], [9.819, 5.874, 6.008], [9.92, 0.374, 7.611], [2.752, 0.915, 1.924], [1.711, 13.87, 6.922], [12.344, 12.473, 14.668], [7.04, 5.581, 9.318], [9.396, 2.359, 0.491], [6.365, 3.181, 6.885], [10.298, 7.765, 1.622], [8.048, 13.969, 5.318], [0.204, 6.046, 2.102], [4.411, 8.521, 7.96], [9.519, 4.776, 12.148], [3.329, 10.668, 11.746], [7.446, 13.642, 10.558], [3.289, 8.183, 1.725], [12.822, 2.26, 13.364], [14.077, 4.744, 12.642], [9.945, 8.411, 10.001], [8.719, 14.266, 0.014], [0.318, 5.545, 8.61], [12.002, 8.843, 13.317], [13.399, 2.07, 1.349], [5.962, 13.35, 2.547], [13.758, 0.896, 5.693], [1.85, 9.666, 9.515], [8.52, 7.951, 12.747], [7.321, 5.162, 2.79], [8.376, 11.187, 7.242], [2.223, 11.75, 1.364], [12.902, 7.056, 9.736], [13.265, 10.947, 2.466], [14.314, 2.545, 9.383], [6.597, 6.902, 0.055], [14.296, 12.573, 8.257], [3.469, 5.87, 11.874], [10.961, 13.792, 3.632], [10.801, 1.503, 10.126], [8.516, 7.644, 3.781], [2.183, 4.083, 2.731], [0.113, 9.779, 6.909], [5.14, 2.427, 4.445], [8.15, 1.754, 10.901], [11.741, 2.811, 5.207], [12.354, 7.089, 5.192]]}}, "structure_relaxed_by_dft": {"cubic_cell_side_angstrom": 14.79, "positions_angstrom": {"Ag": [[12.689, 4.947, 3.488], [12.052, 13.471, 6.652], [7.005, 4.257, 13.108], [11.972, 6.0, 13.776], [4.537, 5.692, 1.995], [6.311, 10.702, 2.421], [4.876, 12.336, 10.046], [12.327, 8.813, 7.767], [10.49, 1.787, 3.058], [2.673, 6.968, 9.506], [6.118, 6.932, 11.778], [11.218, 9.628, 3.745], [1.81, 7.523, 6.79], [4.759, 11.953, 4.441], [13.832, 4.99, 6.134], [5.787, 6.402, 5.075], [4.005, 0.003, 4.347], [14.013, 13.956, 3.692], [2.078, 2.103, 8.36], [2.778, 10.287, 5.796]], "Si": [[9.596, 5.936, 10.039], [4.037, 13.571, 0.978], [4.001, 0.945, 12.207], [9.335, 12.992, 8.838], [1.25, 14.338, 11.504], [1.163, 5.556, 14.625], [10.397, 12.823, 1.519]], "Te": [[1.036, 3.108, 5.633], [10.729, 13.686, 12.575], [1.719, 1.498, 13.068], [7.195, 7.388, 7.307], [10.877, 5.036, 1.389], [1.927, 12.74, 4.384], [0.335, 8.389, 4.51], [10.98, 4.676, 8.333], [14.142, 9.504, 11.199], [14.147, 8.877, 0.59], [1.924, 7.677, 13.483], [7.561, 10.591, 12.993], [3.311, 5.356, 5.834], [0.144, 14.393, 1.134], [3.29, 14.696, 9.958], [4.754, 9.042, 4.232], [5.121, 13.812, 13.461], [11.31, 11.943, 10.022], [5.154, 11.736, 7.304], [5.227, 2.965, 11.357], [6.754, 2.875, 0.715], [11.144, 10.778, 6.317], [13.832, 0.09, 10.363], [5.429, 9.287, 0.132], [0.841, 12.163, 12.663], [5.923, 9.575, 10.619], [5.62, 14.426, 6.656], [3.998, 4.141, 8.276], [3.186, 4.097, 0.122], [9.116, 10.774, 2.123], [7.885, 1.972, 4.368], [9.814, 6.001, 6.082], [9.968, 0.374, 7.543], [2.827, 0.811, 1.869], [1.602, 14.137, 6.962], [12.433, 12.431, 0.042], [7.166, 5.534, 9.463], [9.422, 2.218, 0.567], [6.367, 3.032, 6.829], [10.269, 7.76, 1.593], [8.172, 14.033, 5.223], [0.21, 5.985, 2.188], [4.605, 8.553, 8.107], [9.683, 4.891, 12.333], [3.328, 10.767, 11.805], [7.476, 13.638, 10.496], [3.37, 8.18, 1.967], [13.029, 2.307, 13.268], [14.315, 4.806, 12.801], [10.003, 8.439, 10.084], [8.865, 14.14, 14.71], [0.339, 5.709, 8.567], [12.075, 8.784, 13.54], [13.273, 1.94, 1.193], [6.07, 13.477, 2.444], [13.896, 1.004, 5.796], [1.795, 9.741, 9.632], [8.662, 8.017, 12.747], [7.172, 5.281, 2.816], [8.447, 11.254, 7.142], [2.268, 11.83, 1.392], [13.054, 7.188, 9.8], [13.435, 10.894, 2.457], [14.452, 2.702, 9.563], [6.672, 6.731, 14.681], [14.233, 12.805, 8.275], [3.529, 5.927, 11.923], [11.104, 13.925, 3.652], [10.787, 1.497, 10.098], [8.387, 7.717, 3.743], [1.816, 3.669, 2.783], [0.196, 10.06, 6.831], [4.762, 2.723, 4.561], [8.067, 1.657, 10.719], [11.828, 2.925, 5.191], [12.429, 7.27, 5.222]]}}, "run_times": ["melt and quench on the learned potential PET-MAD-S 1.6 (with VASP's single points, to correct its pressure), 6 runs (97 to 103 atoms): 6,626 to 7,553 s each on 4 vCPUs (AMD EPYC).", "r²SCAN+rVV10 relaxation in VASP, 6 runs (97 to 103 atoms): 880 to 1,740 s each on 16 vCPUs (AMD EPYC, Intel Xeon).", "a step, with no result, 4 runs: 127 to 158 s each on 16 vCPUs (AMD EPYC, Intel Xeon).", "r²SCAN+rVV10 elastic constants in VASP, 5 runs (97 to 103 atoms): 819 to 3,295 s each on 16 vCPUs (AMD EPYC, Intel Xeon).", "HSE06 levels in VASP, 4 runs (97 to 103 atoms): 281 to 412 s each on 16 vCPUs (AMD EPYC, Intel Xeon).", "r²SCAN optical spectrum in VASP, 4 runs (97 to 103 atoms): 593 to 1,045 s each on 16 vCPUs (AMD EPYC).", "r²SCAN+rVV10 elastic constants in VASP, with no result: 1,377 s on 16 vCPUs (Intel Xeon)."]}